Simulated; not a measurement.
{"formula": "NaSbO2F2", "space_group": "P2_1/c", "property": "Mössbauer parameters", "of": {"nucleus": "121Sb"}, "method": {"name": "r²SCAN", "program": "dft", "known_error": "In our tests its isomer shifts missed 16 measured ones by 0.5 mm/s on average, and its quadrupole couplings missed 83 measured ones of various elements, three of them Sb's, by 10% in the median."}, "notes": ["The parameters are for atoms at rest. Velocities are for the γ ray of 37.13 keV. The coupling is eQVzz, for the ground level's tabulated quadrupole moment Q of −543 mb (Stone, IAEA, INDC(NDS)-0833, 2021).", "The isomer shift is against InSb, from the density at the nucleus by a straight line that is fitted to the measured shifts of 16 sites. In our tests that line put InSb itself at +0.47 mm/s, and not at zero. How well it ranks similar crystals hasn't been tested.", "Spin–orbit coupling is left out, which can move the gradients at and beside Sb. In our tests it moved some heavy elements' by next to nothing, and Bi's in Bi₂Se₃ by over half.", "The remaining notes are on the crystal's structure and ground state.", "The gap in r²SCAN is typically 20 to 30% too narrow, by our tests."], "values": {"sites": {"Sb": {"isomer_shift_mm_per_s": 8.89, "quadrupole_coupling_mm_per_s": 3.83, "Vzz_1e21_V_per_m2": -8.73, "asymmetry": 0.68, "Vzz_axis": "towards a neighbouring O"}}}, "structure": {"cell": {"a": 7.775, "b": 5.433, "c": 7.288, "beta": 100.28}, "sites": [["Na", "4e", 0.1558, 0.2256, 0.3777], ["Sb", "4e", 0.348, 0.7345, 0.203], ["O", "4e", 0.3237, 0.6308, 0.9449], ["O", "4e", 0.438, 0.083, 0.8009], ["F", "4e", 0.1184, 0.5677, 0.1909], ["F", "4e", 0.1966, 0.0172, 0.1146]], "relaxed_in": "r²SCAN", "starting_structure": "a guess, made by putting other elements into another crystal's structure, and relaxing or resizing it with learned potentials"}, "ground_state": {"method": "r²SCAN", "program": "dft", "energy_above_hull_meV_per_atom": 0, "magnetic_order": "none"}, "notes_on_the_results": {"notes": ["By Löwdin's projections, Sb's valence shell holds 0.94 s and 1.66 p electrons, of which the p orbital along the axis of Vzz holds 0.58 electrons, and the two across it 0.54 each on average. These counts move charge from anions to cations, so they compare only between sites with like neighbours, and to about 0.03 electron. In our tests an imbalance of under 0.2 electron followed the gradient poorly. In a few test crystals an s electron was worth about −19 mm/s of shift, and a p electron +1."]}, "run_times": {"this_property": ["r²SCAN single point with electric field gradients (24 atoms, 120 k-points): 10 s on 16 vCPUs (AMD EPYC).", "r²SCAN single point (24 atoms, 120 k-points): 16 s on 16 vCPUs (Intel Xeon).", "Together these used 6.9 vCPU-minutes."]}}